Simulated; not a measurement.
{"formula": "CsPbRhF6", "space_group": "Imma", "property": "band gap", "method": {"name": "HSE06, without phonons or spin–orbit coupling, but for the values that name the coupling", "program": "dft", "known_error": "In our tests on 13 compounds of Ru, Rh or Os without moments, to which it gave under 2.3 eV, HSE06's gap was always wider than the measured one, by 0.35 eV on average."}, "notes": ["If this gap lies between the filled and the empty d levels of Rh, excitations within that shell can absorb light far below it.", "The change that spin–orbit coupling makes to the gap is from HSE06 made self-consistent with it.", "In our tests on five halides of Tl or Pb, HSE06's gap with the coupling was 0.4 to 1.0 eV narrower than the measured one."], "caution": "The crystal's structure or ground state is in some doubt; see the notes after the results.", "values": {"band_gap_eV": 2.93, "gap_type": "direct", "valence_top_at": "Γ", "conduction_bottom_at": "Γ", "least_direct_gap_eV": 2.93, "band_gap_with_spin_orbit_eV": 2.93, "least_direct_gap_with_spin_orbit_eV": 2.93}, "structure": {"cell": {"a": 7.476, "b": 8.265, "c": 10.587}, "sites": [["Cs", "4e", 0, 0.25, 0.5996], ["Pb", "4a", 0, 0, 0], ["Rh", "4c", 0.25, 0.25, 0.25], ["F", "4e", 0, 0.25, 0.1856], ["F", "4e", 0, 0.25, 0.8853], ["F", "16j", 0.2829, 0.0802, 0.1205]], "relaxed_in": "r²SCAN", "starting_structure": "a calculated one from the Alexandria database"}, "ground_state": {"method": "r²SCAN", "program": "dft", "energy_above_hull_meV_per_atom": 19, "band_gap_eV": 1.33, "band_gap_with_spin_orbit_eV": 1.31, "magnetic_order": "none"}, "notes_on_the_results": {"notes": ["The remaining notes are on the crystal's structure and ground state.", "The crystal's relaxation moved far from the starting structure."]}, "run_times": {"this_property": ["HSE06 single point, 2 runs (18 atoms): 15 s (16 k-points) and 48 s (4×4×4 k-mesh) on 16 vCPUs (Intel Xeon).", "HSE06+SOC single point (18 atoms, 16 k-points): 83 s on 16 vCPUs (Intel Xeon).", "Together these used 39 vCPU-minutes."]}}